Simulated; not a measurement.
{"formula": "Gd1.167Y1.833GaO6", "space_group": "Cmc2_1", "property": "random alloy", "of": {"alloy": "(Gd1-xYx)3GaO6", "x": 0.611}, "method": {"name": "r²SCAN on a special quasirandom cell of 60 atoms, at 0 K and without the entropy of mixing; the gap is HSE06's without spin–orbit coupling, from that cell's highest filled level to its lowest empty one", "program": "The DFT code, and icet 4.0 for the arrangement", "known_error": "In our tests on crystals other than halides to which it gave 4 to 6 eV, HSE06 missed 14 measured band gaps by 0.4 eV on average, nearly always too narrow, and 28 edges of absorption by as much, either way."}, "notes": ["The gap is that of one small arrangement, whose outermost levels may lie on a few atoms, so it can differ in a larger cell.", "r²SCAN can choose the wrong magnetic order for an end member, or give one to a crystal that really has none.", "The distances are means over each shared site's 7 nearest atoms.", "Gd is spread evenly over 2 kinds of site, though real atoms may prefer one."], "values": {"band_gap_eV": 5.37, "mixing_energy_meV_per_atom": 1.3, "interaction_parameter_eV_per_shared_site": 0.019, "formation_energy_eV_per_atom": -3.409, "net_spin_moment_μB_per_atom": null, "mean_sizes_of_spin_moments_in_atomic_spheres_μB": {"Gd": 6.84}, "density_g_per_cm3": 6.31, "volume_Å3_per_atom": 13.49, "volume_above_vegards_law_percent": 0.0, "mean_nearest_neighbour_distances_Å": {"Gd–O": 2.38, "Y–O": 2.36}}, "structure": {"cell": {"a": 8.902, "b": 11.159, "c": 5.432}, "sites": [[{"Gd": 0.389, "Y": 0.611}, "4a", 0, 0.1026, 0], [{"Gd": 0.389, "Y": 0.611}, "8b", 0.1933, 0.3945, 0.0462], ["Ga", "4a", 0, 0.3069, 0.5783], ["O", "4a", 0, 0.2845, 0.2436], ["O", "4a", 0, 0.4598, 0.7188], ["O", "8b", 0.1569, 0.2366, 0.7546], ["O", "8b", 0.16, 0.0162, 0.2741]], "relaxed_in": "r²SCAN", "starting_structure": "one between the relaxed Gd3GaO6 and Y3GaO6, both begun in the structure of Gd3GaO6, which is a measured one from the Crystallography Open Database"}, "ground_state": {"method": "r²SCAN", "program": "dft", "energy_above_hull_meV_per_atom": 1}, "notes_on_the_results": {"notes": ["The cell's spins were started in the antiferromagnetic order that was found for Gd3GaO6. No other start was tried, so a lower state may exist, and a real alloy's spins may be disordered. The mixing energy is taken from each end member's own lowest state, which for Y3GaO6 has no moments.", "The cell's net moment of 0.12 μB per atom doesn't count as a value, since it depends on how this one arrangement shares the atoms between the two directions of spin.", "The structure is the supercell's average, in Gd3GaO6's symmetry, and the atoms lie up to 0.05 Å from its sites. A learned potential took the relaxation's first steps, and DFT finished it.", "The formation energy is relative to ferromagnetic hcp Gd, hcp Y (ferromagnetic in r²SCAN, unlike the real metal; the moments lower that metal by about 40 meV per Y atom), α-Ga and O₂ molecules."]}, "run_times": {"this_property": ["r²SCAN single point, 4 runs (20 atoms, spin-polarised): from 27 s (48 k-points, light settings) to 72 s (175 k-points) on 4 vCPUs, summing to 2.8 min.", "r²SCAN single point, 18 runs (spin-polarised): from 11 s (20 atoms, 48 k-points, light settings) to 34 s (20 atoms, 175 k-points) on 16 vCPUs (AMD EPYC), summing to 4.9 min.", "r²SCAN single point (20 atoms, 175 k-points, spin-polarised): 4 s on one H100 GPU.", "r²SCAN relaxation (20 atoms, 48 k-points, spin-polarised, 5 steps): 53 s on 4 vCPUs (Intel Xeon 6975P-C).", "r²SCAN single point with band energies (20 atoms, 175 k-points, bands at 78 k-points, spin-polarised): 5 s on one H100 GPU.", "r²SCAN single point with band energies (20 atoms, 175 k-points, bands at 10 k-points, spin-polarised): 52 s on 16 vCPUs (AMD EPYC).", "The learned potential PET-MAD, first guess at the structure, which DFT may not use (20 atoms): 13 s on 4 vCPUs (AMD EPYC).", "r²SCAN single point, 2 runs (20 atoms): 26 s (48 k-points, spin-polarised) and 29 s (180 k-points) on 4 vCPUs (AMD EPYC).", "r²SCAN single point (60 atoms, 60 k-points, spin-polarised): 2.5 min on 16 vCPUs (AMD EPYC).", "r²SCAN relaxation, 2 runs (5 steps): 11 s (20 atoms, 48 k-points) and 96 s (60 atoms, 18 k-points, spin-polarised) on 16 vCPUs (AMD EPYC).", "r²SCAN single point with band energies, 3 runs: from 12 s (20 atoms, 48 k-points, bands at 67 k-points) to 5.0 min (60 atoms, 60 k-points, bands at 65 k-points, spin-polarised) on 16 vCPUs, summing to 9.4 min.", "r²SCAN single point with band energies (20 atoms, 48 k-points, bands at 16 k-points): 17 s on 4 vCPUs (AMD EPYC).", "The learned potential PET-OMat, relaxations of the shaken end members, with the choice of their supercell (60 atoms): 38 s on 4 vCPUs (AMD EPYC).", "icet and the learned potential PET-OMat, search for a special quasirandom structure, and its relaxation to start DFT from (60 atoms): 42 s on 4 vCPUs (AMD EPYC).", "HSE06 single point with band energies (60 atoms, 8 k-points, bands at 1 k-point, spin-polarised): 1.9 min on 32 vCPUs (AMD EPYC).", "Together these used 6.6 vCPU-hours and 8 s of an H100.", "Its runs, timed or not, include those on its pure end members."]}}